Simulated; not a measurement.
{"formula": "ZrO2", "space_group": "P2_1/c", "property": "surface energy and band edges", "of": {"face": "(0 0 1)", "termination": "O, with O at 0.70 Å and Zr at 0.99 Å beneath it as cut"}, "method": {"name": "r²SCAN on a slab, with HSE06 for the band edges that are marked so", "program": "dft", "known_error": "In our tests on ten faces, ionisation energies were on average 0.4 eV off in HSE06 and 0.8 in r²SCAN, and up to 1.1 and 1.7 too low (MgO), and seven faces' affinities 0.3 and 0.4 eV off on average, and up to 0.9 and 1.2; the surface energy is untested."}, "notes": ["The band edges are the crystal's own, and leave out the face's states in the gap.", "The cut breaks 22.3 Zr–O (2.16 to 2.27 Å) bonds per nm², for the two new faces together.", "The slab is bare and stoichiometric. A learned potential (PET-OMat) chose its cut and starting positions, from which r²SCAN relaxed it, with its middle held. A reconstruction may have been missed.", "The remaining notes are on the crystal's structure and ground state.", "The gap in r²SCAN is typically 20 to 30% too narrow, by our tests."], "structure": {"cell": {"a": 5.154, "b": 5.226, "c": 5.332, "beta": 99.41}, "sites": [["Zr", "4e", 0.2239, 0.0422, 0.2903], ["O", "4e", 0.0503, 0.7428, 0.5224], ["O", "4e", 0.4313, 0.1673, 0.6551]], "relaxed_in": "r²SCAN", "starting_structure": "a measured one from the Crystallography Open Database", "slab": {"atoms": 36, "thickness_A": 15.8, "surface_cell": {"a": 5.15, "b": 5.23, "gamma": 90.0}}}, "values": {"surface_energy_J_per_m2": 1.63, "ionisation_energy_eV": 7.5, "electron_affinity_eV": 3.34, "ionisation_energy_hse06_eV": 8.22, "electron_affinity_hse06_eV": 3.01, "gap_at_face_eV": 3.94, "filled_surface_states_above_valence_top_eV": 0.22, "tensile_surface_stress_averaged_over_directions_N_per_m": 3.0, "outer_atoms_move_out_from_slab_middle_A": {"O": -0.13}}, "measured": ["Measured on ZrO2 (phase not stated): electron affinity 2.5 eV.", "Measured on ZrO2 (monoclinic, P21/c): mean surface energy 3.4 J/m² (surface enthalpy, anhydrous surface, averaged over facets, calorimetry on nanoparticles).", "Measured on ZrO2 (monoclinic, P21/c): mean surface energy 2.9 J/m² (surface enthalpy, hydrated surface, averaged over facets, calorimetry on nanoparticles).", "Measured on ZrO2 (monoclinic, P21/c): mean surface energy 1.9 J/m² (surface enthalpy, derived from experimental data)."], "ground_state": {"method": "r²SCAN", "program": "dft", "energy_above_hull_meV_per_atom": 0, "magnetic_order": "none"}, "run_times": {"this_property": ["The learned potential PET-OMat, first guess at the structure, which DFT may not use (12 atoms): 15 s on 4 vCPUs (AMD EPYC).", "The learned potential PET-OMat, screening and relaxations of candidate slabs, 3 runs (at most 128 atoms): from 61 s (1 face) to 3.5 min (14 faces) on 16 vCPUs, summing to 5.8 min.", "r²SCAN relaxation in a fixed cell, 5 runs (cell with vacuum): from 56 s (36 atoms, 16 k-points, 7 steps) to 2.1 min (36 atoms, 12 k-points, 15 steps) on 16 vCPUs (AMD EPYC), summing to 7.3 min.", "r²SCAN single point, 3 runs (cell with vacuum): from 12 s (36 atoms, 16 k-points) to 25 s (72 atoms, 9 k-points) on 16 vCPUs (AMD EPYC), summing to 53 s.", "r²SCAN single point, 7 runs: from 4 s (12 atoms, 80 k-points) to 30 s (36 atoms, 12 k-points, cell with vacuum) on 4 vCPUs (AMD EPYC), summing to 94 s.", "r²SCAN single point with band energies, 2 runs (cell with vacuum): 27 s (36 atoms, 16 k-points, bands at 38 k-points) and 69 s (72 atoms, 9 k-points, bands at 20 k-points) on 16 vCPUs (AMD EPYC).", "r²SCAN single point with band energies, 2 runs (12 atoms, bands at 1 k-point): 3 s (40 k-points) and 4 s (54 k-points) on 4 vCPUs (AMD EPYC).", "HSE06 single point with band energies (12 atoms, 40 k-points, bands at 3 k-points): 41 s on 16 vCPUs (AMD EPYC).", "HSE06 single point, 2 runs (cell with vacuum): 5.7 min (24 atoms, 9 k-points) and 6.3 min (48 atoms, 4 k-points) on 16 vCPUs.", "Together these used 7.7 vCPU-hours.", "These runs were for 3 cuts of its faces together."]}}